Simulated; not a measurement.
{"formula": "Rb", "space_group": "Fddd", "property": "orbital make-up of the electronic states", "method": {"name": "r²SCAN, with Löwdin's projections of the states", "program": "our DFT code", "known_error": "In our tests on 61 crystals, our DFT code and VASP agreed within 0.05 eV on a centre and 1 point on a share nine times in ten, but another choice of orbitals often changes a share by 10 to 60% of itself, and typically moves a centre by 0.1 eV, or by 0.3 for an early metal's d and 0.7 for a metal's p."}, "notes": ["Our DFT code projects the states on free atoms' orbitals, made orthogonal by Löwdin's method, and our own script averages over energy, so counts and shares are approximate.", "A shell's centre is the mean energy of the middle 80% of its filled states, over all its element's atoms, and its marks are the means around their 10% and 90% points. Its count includes its share of the bonds, so a formally empty shell has one too.", "Energies are from the Fermi level, and states are counted down to −17 eV. A shell may have gaps between its marks, so its centre is a mean and needn't be a level. Weight in a distant band can pull a mark far out, and the centre too.", "Densities of states are of both spins, and are converged to about 5%, except beside narrow peaks and in dips. Those at the Fermi level are averaged over about 0.1 eV, so beside a steep edge they take in its tail.", "These states are calculated without spin–orbit coupling, which would split Rb 4p."], "caution": "The crystal's structure or ground state is in some doubt; see the notes after the results.", "values": {"filled_shells": {"Rb 4p": {"electrons_per_atom": 6.0, "centre_eV": -13.78, "lower_mark_eV": -13.8, "upper_mark_eV": -13.7}}, "states_at_the_fermi_level_per_eV_per_atom": 0.89, "mean_states_per_eV_per_atom_in_ranges_from_the_fermi_level": {"−1.5 to 0 eV": 0.59, "−0.3 to 0 eV": 0.83, "0 to 0.3 eV": 0.89, "0 to 1.5 eV": 1.21}}, "structure": {"origin_choice": 2, "cell": {"a": 4.892, "b": 17.83, "c": 17.853}, "sites": [["Rb", "16f", 0.125, 0.2544, 0.125]], "relaxed_in": "r²SCAN", "starting_structure": "a calculated one from the Materials Project"}, "ground_state": {"method": "r²SCAN", "program": "our DFT code", "energy_above_hull_meV_per_atom": 61, "magnetic_order": "none"}, "notes_on_the_results": {"notes": ["Within 1.5 eV of the Fermi level the density of states, per eV and atom and averaged over about 0.1 eV, is highest (1.72) at +1.30 eV. Within 1.5 eV of the Fermi level it is lowest (0.33) at the lower end of that range.", "The remaining notes are on the crystal's structure and ground state.", "Another structure of this formula, a measured one (COD 9012877) in space group Im-3m, lies 60 meV per atom below the crystal."]}, "run_times": {"this_property": ["Our DFT code, r²SCAN single point with density of states (4 atoms, 8×8×8 k-mesh, 15×15×15 k-mesh for the density of states): 41 s on 16 vCPUs (AMD EPYC)."]}}